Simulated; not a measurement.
{"formula": "Y4AuS3", "space_group": "Cmmm", "property": "orbital make-up of the electronic states", "method": {"name": "r²SCAN, with Löwdin's projections of the states", "program": "our DFT code", "known_error": "In our tests on 61 crystals, our DFT code and VASP agreed within 0.05 eV on a centre and 1 point on a share nine times in ten, but another choice of orbitals often changes a share by 10 to 60% of itself, and typically moves a centre by 0.1 eV, or by 0.3 for an early metal's d and 0.7 for a metal's p."}, "notes": ["Our DFT code projects the states on free atoms' orbitals, made orthogonal by Löwdin's method, and our own script averages over energy, so counts and shares are approximate.", "A shell's centre is the mean energy of the middle 80% of its filled states, over all its element's atoms, and its marks are the means around their 10% and 90% points. Its count includes its share of the bonds, so a formally empty shell has one too.", "Energies are from the Fermi level, and states are counted down to −12 eV, or −17 for Y 4d and S 3p. A shell may have gaps between its marks, so its centre is a mean and needn't be a level. Weight in a distant band can pull a mark far out, and the centre too.", "Densities of states are of both spins, and are converged to about 5%, except beside narrow peaks and in dips. Those at the Fermi level are averaged over about 0.1 eV, so beside a steep edge they take in its tail.", "The rest of the states lies in shells that aren't named, such as most elements' outer s, or in no orbital, as between the atoms. Most metals' empty p shells aren't projected on, so their neighbours' counts and shares take in part of that weight.", "The d shell of Y is wide enough to take in part of the neighbours' states, so its weight in the filled states and at the Fermi level can be too high.", "These states are calculated without spin–orbit coupling, which would split Au 5d."], "values": {"filled_shells": {"Y 4d": {"electrons_per_atom": 2.2, "centre_eV": -3.23, "lower_mark_eV": null, "upper_mark_eV": -0.3}, "Au 5d": {"electrons_per_atom": 9.5, "centre_eV": -5.42, "lower_mark_eV": -5.8, "upper_mark_eV": -4.7}, "S 3p": {"electrons_per_atom": 4.7, "centre_eV": -5.08, "lower_mark_eV": -6.2, "upper_mark_eV": -4.2}}, "states_at_the_fermi_level_per_eV_per_atom": 0.58, "mean_states_per_eV_per_atom_in_ranges_from_the_fermi_level": {"−1.5 to 0 eV": 0.42, "−0.3 to 0 eV": 0.51, "0 to 0.3 eV": 0.42, "0 to 1.5 eV": 0.48}, "shares_at_the_fermi_level_percent": {"Y 4d": 75, "S 3p": 6, "Au 5d": 2, "the rest": 18}, "states_at_the_fermi_level_per_eV_per_atom_of_its_element": {"Y 4d": 0.86, "Au 5d": 0.071, "S 3p": 0.097}}, "structure": {"cell": {"a": 8.095, "b": 11.329, "c": 3.916}, "sites": [["Y", "4g", 0.2455, 0, 0], ["Y", "4j", 0, 0.2473, 0.5], ["Au", "2c", 0.5, 0, 0.5], ["S", "2d", 0, 0, 0.5], ["S", "4e", 0.25, 0.25, 0]], "relaxed_in": "r²SCAN", "starting_structure": "a calculated one from the Alexandria database"}, "ground_state": {"method": "r²SCAN", "program": "our DFT code", "energy_above_hull_meV_per_atom": 35, "magnetic_order": "none"}, "notes_on_the_results": {"notes": ["Part of Y 4d lies far down, among the s bands, which pull its lower mark down to −9.2 eV, so that isn't given as a value.", "Within 1.5 eV of the Fermi level the density of states, per eV and atom and averaged over about 0.1 eV, is highest (0.67) at −0.75 eV. It stays above half of that from −1.08 to +0.23 eV. Unaveraged, it is under 0.002, as in a gap or a very light band, from about −3.72 to −1.37 eV."]}, "run_times": {"this_property": ["Our DFT code, r²SCAN single point with density of states (8 atoms, 324 k-points, 1,700-point k-mesh for the density of states): 17 s on 16 vCPUs (AMD EPYC)."]}}